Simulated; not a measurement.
{"formula": "Y8C3NSe3", "space_group": "R-3m", "property": "Bader charges", "method": {"name": "r²SCAN, with Bader's analysis of an all-electron density by linearised augmented plane waves (LAPW), on the structure that was relaxed by PAW", "program": "The DFT code, after a first analysis in the DFT code", "known_error": "LAPW is used since a first analysis by PAW showed a very flat density between the atoms. There a small change of the density can create, remove or multiply the electrons outside the atoms, and the DFT code warns that even a small error or strain can change an atom's charge by over 1 e. We give no figure for LAPW's own error, and these values are for one functional, one volume and one k-mesh, and for its default basis. A larger basis can still change or remove a faint maximum."}, "notes": ["Sites are numbered by element in the order of the structure's list, and are given only where an element's atoms differ by 0.05 e or more.", "A Bader charge is not an oxidation state: in a salt it's usually smaller, and in an alloy it also counts how the atoms share the space.", "Our own script averages the atoms' charges, and gives any maximum of the density on a bond between two like atoms of a non-metal or metalloid to those atoms.", "Electrons between the atoms, as in an electride, count as an atom's unless the density has a maximum there."], "values": {"mean_charges_e": {"Y": 1.74, "C": -2.36, "N": -1.99, "Se": -1.5}, "charges_of_unlike_sites_e": {"Y1": 1.82, "Y2": 1.71}, "mean_basin_volumes_Å3": {"Y": 16.4, "C": 21.4, "N": 18.6, "Se": 30.4}, "electrons_outside_the_atoms_per_formula_unit": 0.34}, "structure": {"cell": {"a": 7.431, "c": 19.479}, "sites": [["Y", "6c", 0, 0, 0.2347], ["Y", "18h", 0.165, 0.835, 0.0986], ["C", "9d", 0.5, 0, 0.5], ["N", "3b", 0, 0, 0.5], ["Se", "9e", 0.5, 0, 0]], "relaxed_in": "r²SCAN", "starting_structure": "a calculated one from the Alexandria database"}, "ground_state": {"method": "r²SCAN", "program": "dft", "energy_above_hull_meV_per_atom": 31, "magnetic_order": "none"}, "notes_on_the_results": {"notes": ["The density has maxima away from the nuclei, whose 0.34 electrons per formula unit belong to no atom.", "Those maxima are faint: on the way to a nearby nucleus the density falls by at most 0.05%. The charges of a formula unit's atoms add up to the electrons outside the atoms, and so depend on them too.", "A run by PAW on the same build, with a cutoff of 700 eV, has 0.36 electrons per formula unit outside the atoms, and the same charges within 0.01 e."]}, "run_times": {"this_property": ["r²SCAN single point with Bader charges (15 atoms, 7×7×7 k-mesh): 12 s on 16 vCPUs (AMD EPYC).", "r²SCAN all-electron LAPW single point with Bader charges (15 atoms, 7×7×7 k-mesh): 2.0 min on 4 vCPUs (Intel Xeon).", "r²SCAN single point with Bader charges (15 atoms, 7×7×7 k-mesh, 700 eV cutoff): 49 s on 4 vCPUs (Intel Xeon).", "Together these used 14 vCPU-minutes."]}}